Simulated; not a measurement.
{"formula": "Cu2ZnSiTe3S", "space_group": "Cm", "property": "electronic permittivity and Born charges", "method": {"name": "HSE06 perturbation theory, with the ions held, on the structure from r²SCAN", "program": "dft", "known_error": "In our tests of HSE06 on 19 crystals without moments, the electronic permittivity was typically 2% from the measured one, and at worst 35% too low."}, "notes": ["Those differ slightly, which adds to the error of any difference between the runs, and can by itself fail a check.", "The indices and the reflectance, at normal incidence, hold well below the gap and above the vibrations, and the polarisability is by Clausius and Mossotti's relation. A single permittivity is a mean over directions, and the single index and the reflectance follow from the mean electronic permittivity. The principal indices are listed lowest first, and the birefringence is their spread.", "Tensors have x along a and y in the plane of a and b, and a Born tensor is that of the atom at its site's listed position, with a row for each direction of the field. An element's sites are numbered in the structure's order.", "The structure's stability wasn't tested in HSE06.", "The values leave out spin–orbit coupling.", "The remaining notes are on the crystal's structure and ground state.", "r²SCAN puts Cu's and Ag's filled d levels too high, so such a compound's gap is typically 0.6 to 1.1 eV too narrow, and can close."], "caution": "Some of these results are doubtful; see the notes after them.", "values": {"electronic_permittivity": 8.45, "refractive_index": 2.91, "principal_refractive_indices": [2.821, 2.935, 2.965], "birefringence": 0.144, "reflectance_below_the_gap": 0.238, "electronic_polarisability_Å3_per_formula_unit": 32.9, "electronic_permittivity_tensor": [[7.96, 0, 0.03], [0, 8.62, 0], [0.03, 0, 8.79]], "born_charges_e": [{"site": "Cu", "mean": 0.76, "tensor": [[0.75, -0.09, 0.01], [0.06, 0.75, -0.01], [0.07, 0.11, 0.77]]}, {"site": "Zn", "mean": 2.24, "tensor": [[2.56, 0, -0.01], [0, 2.44, 0], [-0.08, 0, 1.72]]}, {"site": "Si", "mean": 2.44, "tensor": [[2.54, 0, -0.11], [0, 2.36, 0], [0.03, 0, 2.41]]}, {"site": "Te1", "mean": -1.32, "tensor": [[-2.03, 0, 0.13], [0, -0.93, 0], [0.1, 0, -1.0]]}, {"site": "Te2", "mean": -1.33, "tensor": [[-0.77, -0.05, -0.13], [-0.1, -1.92, 0.14], [-0.21, 0.04, -1.3]]}, {"site": "S", "mean": -2.2, "tensor": [[-3.02, 0, 0.23], [0, -1.53, 0], [0.22, 0, -2.06]]}]}, "structure": {"cell": {"a": 8.15, "b": 8.236, "c": 7.008, "beta": 124.71}, "sites": [["Cu", "4b", 0, 0.2234, 0], ["Zn", "2a", 0.4683, 0, 0.4627], ["Si", "2a", 0.0046, 0, 0.4626], ["Te", "2a", 0.6222, 0, 0.2084], ["Te", "4b", 0.12, 0.2422, 0.7334], ["S", "2a", 0.1074, 0, 0.2331]], "relaxed_in": "r²SCAN", "starting_structure": "a calculated one from the Open Quantum Materials Database"}, "ground_state": {"method": "r²SCAN", "program": "dft", "energy_above_hull_meV_per_atom": 48, "magnetic_order": "none"}, "notes_on_the_results": {"notes": ["The field's first k-mesh was too coarse, so HSE06's response is from a finer one.", "Where the gap without exact exchange is narrow or closed, as it is here, HSE06's electronic permittivity can be far off."]}, "run_times": {"this_property": ["HSE06 single point (8 atoms, 45 k-points): 20 s on 16 vCPUs (AMD EPYC).", "HSE06 DFPT permittivity and Born charges with their ground state (8 atoms, 45 k-points): 16 min on 16 vCPUs (AMD EPYC).", "HSE06 DFPT permittivity and Born charges with their ground state (8 atoms, 180 k-points, 6×6×6 k-mesh for the field's response in a reduced basis, 10×10×10 k-mesh for the sum of the electric susceptibility, 2×2×2 k-mesh for the exact exchange in that response): 27 min on 32 vCPUs (AMD EPYC).", "r²SCAN DFPT permittivity and Born charges with their ground state (8 atoms, 45 k-points): 81 s on 16 vCPUs (AMD EPYC).", "r²SCAN DFPT permittivity and Born charges with their ground state (8 atoms, 200 k-points, further k-points of its own for the field's response): 98 s on 16 vCPUs (AMD EPYC).", "Together these used 20 vCPU-hours."]}}